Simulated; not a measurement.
{"material": "AuSn on BeTe(110)", "family": "metallic compounds on III–V and II–VI semiconductors", "design": {"semiconductor": "BeTe", "face": "(110)", "contact": "AuSn"}, "name": "AuSn on BeTe(110)", "semiconductor": "BeTe", "semiconductor_face": "(110)", "contact": "AuSn", "contact_structure": "relaxed from COD 1510301", "contact_space_group": "P6_3/mmc", "spin": "none, so any magnetic order is left out", "terminating_element": null, "segregated_element": null, "method": "Periodic cells of alternating semiconductor and contact, each with two interfaces and its own orientation of the contact, which takes the strain. The learned potential PET-MAD chose each cell's endings and arrangement. Our DFT code then relaxed all but the semiconductor's middle in r²SCAN (PAW, 480 eV). That build's own runs of the bulk crystals set its energies and levels against tables of the crystals' lattices, energies of formation and HSE06 band edges. Those tables and the comparison with measurements were made beforehand, with older builds of our DFT code. The potential searched cells 2 and 3 twice, on slabs with 6 and with 12 Å of the contact, and the first structure was kept unless the second was over 0.02 J/m² lower by that potential. A barrier joins r²SCAN's Fermi level to the bulk's HSE06 band edges through the electrostatic potential in that middle, with spin–orbit coupling in the valence edge. It and the interface energy are means of the cell's two interfaces. The interface energy is against the bulk semiconductor and the strained contact, whose strain energy is the learned potential's, at the chemical potentials given, which are in the middle of any range that is left free, and against the pure element for any added atoms. That with no reservoir has each cell at the potentials that favour it least, of those that the two crystals allow. A relaxation has settled once its forces are under 0.12 eV/Å and the next step promises under 0.03 eV, or once they are under 0.35 eV/Å and two steps have gained under 0.03 eV.", "check_against_measurements": {"summary": "This method failed its comparison with measurements on such contacts. Against 47 published barriers of cleanly laid contacts on III–V crystals, nearly all pure metals and two on an antimony-covered face, it was 0.30 eV off (root mean square), and 0.19 eV too low on average. The difference between two contacts on one crystal was 0.22 eV off, which is worse than the 0.17 eV of predicting none, though the difference between two semiconductors under one metal did beat that. These compounds, the ordered alloys and interface energies are unchecked. So these values are this method's, and aren't known to be a real contact's.", "properties": {}}, "notes": ["every interface is clean and at 0 K; the search lets the outer 3 to 4 Å of each crystal mix, which for a reactive metal can take up most or all of the contact, as that may be only 11 Å thick", "the search is short and can miss the lowest arrangement, and the barriers have no image lowering or band bending", "the k-mesh is shifted to leave out the zone's centre, so states at a band's very edge aren't sampled; a negative barrier means that the Fermi level lies in the band, and its size is rough", "VASP supplied the band edges' small steps from the k-mesh to the true extrema, and the spin–orbit shift", "the comparison with measurements above has no II–VI crystal; in a separate one, electron barriers on ZnS, ZnTe and CdTe were nearly 0.4 eV too low"], "caution": "Some of these results are doubtful; see the notes after them.", "electron_barrier_eV": 1.85, "hole_barrier_eV": 0.56, "hse06_band_gap_eV": 2.41, "interface_energy_J_per_m2": 0.71, "interface_energy_with_no_reservoir_J_per_m2": 0.9, "values_are": "means over the cells", "cells_without_a_result": 0, "barrier_standard_error_eV": 0.11, "barrier_standard_error_is": "from the difference between a cell's two interfaces", "chemical_potentials_against_the_elements_eV": {"Be": -0.47, "Te": -0.47, "Au": -0.19, "Sn": -0.19}, "cells": [{"contact_face": "(10-11)", "contact_strains_percent": [-0.0, -3.7], "area_angstrom2": 113.3, "formula": "Au33Be68Sn40Te72", "electron_barrier_eV": 1.89, "hole_barrier_eV": 0.52, "interface_energy_J_per_m2": 0.77, "rough_electron_barriers_at_the_semiconductors_upper_and_lower_faces_from_the_field_in_its_middle_eV": [2.07, 1.71], "k_mesh": [4, 2, 1], "largest_force_eV_per_angstrom": 0.053, "relaxation_settled": true, "thickest_mixed_layer_angstrom": 0.0, "contact_atoms": 73, "contact_atoms_over_3.6_angstrom_from_the_semiconductors": 53, "structure_from_the_learned_potential": {"lattice_angstrom": [[4.002, 5.66, 0.0], [-12.007, 11.32, 0.0], [-2.118, 2.807, 44.107]], "species": ["Sn", "Sn", "Sn", "Sn", "Au", "Au", "Au", "Au", "Sn", "Sn", "Sn", "Sn", "Sn", "Sn", "Sn", "Au", "Au", "Sn", "Te", "Te", "Be", "Te", "Be", "Te", "Te", "Te", "Be", "Be", "Be", "Te", "Te", "Te", "Te", "Te", "Be", "Be", "Te", "Be", "Be", "Be", "Be", "Be", "Be", "Be", "Be", "Te", "Te", "Te", "Te", "Te", "Te", "Te", "Te", "Te", "Te", "Be", "Be", "Be", "Be", "Be", "Te", "Te", "Te", "Te", "Te", "Be", "Be", "Be", "Be", "Be", "Te", "Te", "Te", "Te", "Te", "Be", "Be", "Be", "Be", "Be", "Te", "Te", "Te", "Te", "Te", "Be", "Be", "Be", "Be", "Be", "Te", "Te", "Te", "Te", "Te", "Be", "Be", "Be", "Be", "Be", "Te", "Te", "Te", "Te", "Te", "Be", "Be", "Be", "Be", "Be", "Te", "Te", "Te", "Te", "Te", "Be", "Be", "Be", "Be", "Be", "Te", "Te", "Te", "Te", "Te", "Be", "Be", "Be", "Be", "Be", "Be", "Be", "Be", "Te", "Te", "Te", "Be", "Te", "Be", "Te", "Te", "Be", "Te", "Be", "Be", "Be", "Be", "Te", "Te", "Te", "Te", "Be", "Be", "Te", "Be", "Te", "Te", "Te", "Sn", "Sn", "Sn", "Sn", "Sn", "Au", "Sn", "Au", "Au", "Sn", "Sn", "Au", "Au", "Au", "Au", "Sn", "Sn", "Sn", "Sn", "Au", "Au", "Au", "Au", "Sn", "Sn", "Sn", "Sn", "Au", "Au", "Au", "Au", "Sn", "Sn", "Sn", "Sn", "Au", "Au", "Au", "Au", "Sn", "Sn", "Sn", "Sn", "Au", "Au", "Au", "Au", "Sn", "Sn", "Sn", "Sn", "Au", "Au", "Au", "Au"], "cartesian_positions_angstrom": [[-6.413, 10.431, -17.882], [-10.572, 11.877, -18.089], [1.459, 7.676, -17.944], [-2.556, 8.822, -17.668], [-6.876, 8.098, -16.54], [-7.236, 15.316, -16.566], [-3.504, 6.495, -16.316], [0.827, 5.59, -16.402], [-0.265, 3.294, -15.447], [-7.87, 12.601, -15.656], [-8.787, 9.549, -15.22], [-3.306, 10.937, -15.023], [-4.102, 4.07, -15.029], [3.447, 5.417, -14.638], [-5.32, 7.447, -14.365], [-2.438, 8.244, -14.431], [1.701, 7.613, -14.313], [-0.594, 6.223, -14.04], [-10.241, 13.014, -14.056], [-5.674, 12.66, -13.869], [-2.104, 2.812, -12.124], [-7.966, 9.893, -12.115], [-1.99, 8.64, -12.05], [-3.981, 4.345, -11.968], [-3.965, 9.996, -11.937], [-7.996, 15.464, -11.98], [-5.904, 8.547, -12.026], [-5.914, 14.11, -11.909], [-10.043, 14.167, -11.921], [-0.063, 4.22, -11.879], [1.984, 7.054, -10.079], [-1.979, 7.122, -10.064], [-5.981, 7.114, -10.028], [-10.02, 12.683, -10.01], [-7.992, 11.283, -10.049], [-8.035, 16.96, -10.017], [-6.005, 12.71, -9.948], [-3.978, 5.737, -9.97], [-3.966, 11.36, -9.935], [-0.027, 5.677, -9.936], [-2.002, 2.811, -8.033], [-1.985, 8.499, -8.018], [-5.996, 8.502, -8.005], [-10.01, 14.131, -8.005], [-6.014, 14.155, -7.982], [-3.985, 4.255, -8.014], [-8.02, 15.559, -8.007], [-8.01, 9.9, -8.016], [-3.986, 9.906, -7.983], [-0.002, 4.229, -7.985], [-6.004, 12.735, -6.004], [-2.001, 7.075, -6.004], [-6.004, 7.075, -6.004], [-10.006, 12.735, -6.004], [2.001, 7.075, -6.004], [-8.005, 11.32, -6.004], [-4.002, 5.66, -6.004], [-4.002, 11.32, -6.004], [-12.007, 11.32, -6.004], [0.0, 5.66, -6.004], [-8.005, 9.905, -4.002], [-4.002, 4.245, -4.002], [-4.002, 9.905, -4.002], [-8.005, 15.566, -4.002], [0.0, 4.245, -4.002], [-6.004, 14.15, -4.002], [-2.001, 8.49, -4.002], [-6.004, 8.49, -4.002], [2.001, 2.83, -4.002], [-2.001, 2.83, -4.002], [-6.004, 12.735, -2.001], [-2.001, 7.075, -2.001], [-6.004, 7.075, -2.001], [-10.006, 12.735, -2.001], [2.001, 7.075, -2.001], [-8.005, 11.32, -2.001], [-4.002, 5.66, -2.001], [-4.002, 11.32, -2.001], [-12.007, 11.32, -2.001], [0.0, 5.66, -2.001], [-8.005, 9.905, 0.0], [-4.002, 4.245, 0.0], [-4.002, 9.905, 0.0], [-8.005, 15.566, 0.0], [0.0, 4.245, 0.0], [-6.004, 14.15, 0.0], [-2.001, 8.49, 0.0], [-6.004, 8.49, 0.0], [2.001, 2.83, 0.0], [-2.001, 2.83, 0.0], [-6.004, 12.735, 2.001], [-2.001, 7.075, 2.001], [-6.004, 7.075, 2.001], [-10.006, 12.735, 2.001], [2.001, 7.075, 2.001], [-8.005, 11.32, 2.001], [-4.002, 5.66, 2.001], [-4.002, 11.32, 2.001], [-12.007, 11.32, 2.001], [0.0, 5.66, 2.001], [-8.005, 9.905, 4.002], [-4.002, 4.245, 4.002], [-4.002, 9.905, 4.002], [-8.005, 15.566, 4.002], [0.0, 4.245, 4.002], [-6.004, 14.15, 4.002], [-2.001, 8.49, 4.002], [-6.004, 8.49, 4.002], [-10.006, 14.15, 4.002], [-2.001, 2.83, 4.002], [-6.004, 12.735, 6.004], [-2.001, 7.075, 6.004], [-6.004, 7.075, 6.004], [-10.006, 12.735, 6.004], [2.001, 7.075, 6.004], [-8.005, 11.32, 6.004], [-4.002, 5.66, 6.004], [-4.002, 11.32, 6.004], [-12.007, 11.32, 6.004], [0.0, 5.66, 6.004], [-8.01, 9.892, 7.974], [-8.019, 15.573, 8.002], [-3.996, 9.896, 8.009], [-3.99, 4.256, 8.011], [-0.008, 4.262, 8.024], [-6.022, 14.164, 7.979], [-10.033, 14.166, 7.998], [-5.999, 8.482, 8.005], [-2.001, 2.831, 8.019], [-1.973, 8.48, 8.033], [-8.049, 11.339, 9.931], [-8.044, 17.016, 9.994], [-4.005, 11.328, 9.999], [-6.028, 12.72, 9.954], [-10.032, 12.747, 9.995], [-5.984, 7.048, 9.986], [-3.955, 5.631, 10.063], [1.984, 7.102, 10.036], [0.014, 5.623, 10.105], [-1.97, 7.094, 10.055], [-8.027, 9.858, 11.874], [-6.064, 14.188, 11.888], [-8.046, 15.567, 11.988], [1.927, 2.87, 11.989], [-6.008, 8.489, 11.93], [-1.891, 8.647, 11.961], [-2.013, 2.975, 11.986], [-4.009, 9.911, 12.03], [-3.965, 4.415, 12.145], [0.007, 4.313, 12.169], [-6.117, 12.706, 13.84], [-4.095, 11.422, 13.921], [-8.005, 11.159, 13.899], [-9.952, 12.63, 13.951], [-8.0, 17.002, 13.945], [2.078, 7.135, 14.013], [-6.255, 7.289, 14.036], [-1.905, 7.61, 14.2], [-7.664, 9.379, 15.83], [0.023, 5.917, 16.024], [-8.011, 16.014, 16.262], [-4.067, 7.146, 16.101], [-1.518, 9.576, 16.467], [-6.019, 13.562, 16.432], [-1.172, 2.711, 16.542], [1.434, 3.494, 16.547], [-2.938, 4.743, 16.689], [-4.353, 10.957, 16.507], [-8.707, 12.791, 16.795], [-5.666, 8.781, 17.66], [-9.756, 10.42, 17.847], [2.343, 6.093, 18.016], [-1.558, 7.231, 17.978], [-6.25, 13.598, 19.204], [-6.293, 6.49, 19.076], [1.718, 3.698, 19.383], [-2.301, 5.001, 19.44], [-8.825, 12.483, 19.698], [-4.868, 11.077, 19.298], [-0.838, 2.56, 19.79], [-0.936, 9.645, 19.508], [-7.449, 10.0, 19.623], [-3.52, 8.589, 19.717], [-11.43, 11.497, 19.918], [0.531, 7.236, 19.885], [-8.064, 14.751, 21.168], [-4.109, 13.274, 21.003], [-0.205, 4.83, 21.304], [-4.234, 6.244, 21.116], [-8.783, 12.352, 22.552], [-4.92, 10.896, 22.247], [-0.824, 2.408, 22.671], [-0.983, 9.55, 22.443], [-11.373, 11.223, 22.88], [-7.476, 9.853, 22.618], [0.556, 7.076, 22.749], [-3.537, 8.476, 22.713], [-5.969, 14.4, 23.138], [-6.096, 7.364, 22.99], [2.016, 4.587, 22.999], [-2.076, 6.102, 23.078], [1.392, 2.145, 24.413], [-6.615, 11.985, 24.385], [-2.881, 3.689, 24.255], [-2.927, 10.697, 24.333], [-11.375, 11.039, 25.771], [-7.478, 9.588, 25.56], [0.444, 7.021, 25.705], [-3.561, 8.352, 25.756], [1.891, 4.607, 25.756], [-5.998, 14.209, 26.223], [-2.06, 5.876, 25.947], [-6.108, 7.189, 25.968]]}, "structure_relaxed_in_r2scan": {"lattice_angstrom": [[4.002, 5.66, 0.0], [-12.007, 11.32, 0.0], [-2.21, 2.765, 44.144]], "species": ["Sn", "Sn", "Sn", "Sn", "Au", "Au", "Au", "Au", "Sn", "Sn", "Sn", "Sn", "Sn", "Sn", "Sn", "Au", "Au", "Sn", "Te", "Te", "Be", "Te", "Be", "Te", "Te", "Te", "Be", "Be", "Be", "Te", "Te", "Te", "Te", "Te", "Be", "Be", "Te", "Be", "Be", "Be", "Be", "Be", "Be", "Be", "Be", "Te", "Te", "Te", "Te", "Te", "Te", "Te", "Te", "Te", "Te", "Be", "Be", "Be", "Be", "Be", "Te", "Te", "Te", "Te", "Te", "Be", "Be", "Be", "Be", "Be", "Te", "Te", "Te", "Te", "Te", "Be", "Be", "Be", "Be", "Be", "Te", "Te", "Te", "Te", "Te", "Be", "Be", "Be", "Be", "Be", "Te", "Te", "Te", "Te", "Te", "Be", "Be", "Be", "Be", "Be", "Te", "Te", "Te", "Te", "Te", "Be", "Be", "Be", "Be", "Be", "Te", "Te", "Te", "Te", "Te", "Be", "Be", "Be", "Be", "Be", "Te", "Te", "Te", "Te", "Te", "Be", "Be", "Be", "Be", "Be", "Be", "Be", "Be", "Te", "Te", "Te", "Be", "Te", "Be", "Te", "Te", "Be", "Te", "Be", "Be", "Be", "Be", "Te", "Te", "Te", "Te", "Be", "Be", "Te", "Be", "Te", "Te", "Te", "Sn", "Sn", "Sn", "Sn", "Sn", "Au", "Sn", "Au", "Au", "Sn", "Sn", "Au", "Au", "Au", "Au", "Sn", "Sn", "Sn", "Sn", "Au", "Au", "Au", "Au", "Sn", "Sn", "Sn", "Sn", "Au", "Au", "Au", "Au", "Sn", "Sn", "Sn", "Sn", "Au", "Au", "Au", "Au", "Sn", "Sn", "Sn", "Sn", "Au", "Au", "Au", "Au", "Sn", "Sn", "Sn", "Sn", "Au", "Au", "Au", "Au"], "cartesian_positions_angstrom": [[-6.354, 10.444, -17.95], [-10.541, 11.947, -18.058], [1.504, 7.736, -17.95], [-2.475, 8.844, -17.717], [-6.877, 8.135, -16.594], [-7.208, 15.325, -16.569], [-3.465, 6.49, -16.376], [0.868, 5.601, -16.448], [-0.335, 3.356, -15.437], [-7.904, 12.561, -15.613], [-8.773, 9.547, -15.248], [-3.315, 10.847, -15.067], [-4.108, 4.145, -14.964], [3.463, 5.407, -14.618], [-5.316, 7.385, -14.436], [-2.426, 8.209, -14.445], [1.673, 7.579, -14.308], [-0.62, 6.176, -14.027], [-10.28, 13.06, -14.073], [-5.683, 12.695, -13.87], [-2.123, 2.774, -12.088], [-7.969, 9.876, -12.068], [-2.013, 8.611, -12.064], [-4.004, 4.302, -11.957], [-3.979, 9.992, -11.94], [-8.002, 15.475, -11.948], [-5.915, 8.558, -11.981], [-5.935, 14.122, -11.883], [-10.049, 14.172, -11.902], [-0.086, 4.197, -11.851], [1.974, 7.038, -10.049], [-1.998, 7.111, -10.062], [-5.988, 7.097, -10.025], [-10.017, 12.683, -9.995], [-7.988, 11.284, -10.029], [-8.032, 16.965, -9.996], [-6.009, 12.712, -9.934], [-3.99, 5.726, -9.968], [-3.983, 11.35, -9.943], [-0.043, 5.671, -9.928], [-2.01, 2.812, -8.025], [-1.996, 8.497, -8.019], [-5.996, 8.498, -8.006], [-10.013, 14.133, -8.002], [-6.012, 14.154, -7.978], [-3.994, 4.252, -8.015], [-8.018, 15.558, -8.0], [-8.007, 9.898, -8.009], [-3.99, 9.908, -7.984], [-0.01, 4.228, -7.98], [-6.004, 12.735, -6.004], [-2.001, 7.075, -6.004], [-6.004, 7.075, -6.004], [-10.006, 12.735, -6.004], [2.001, 7.075, -6.004], [-8.005, 11.32, -6.004], [-4.002, 5.66, -6.004], [-4.002, 11.32, -6.004], [-12.007, 11.32, -6.004], [0.0, 5.66, -6.004], [-8.005, 9.905, -4.002], [-4.002, 4.245, -4.002], [-4.002, 9.905, -4.002], [-8.005, 15.566, -4.002], [0.0, 4.245, -4.002], [-6.004, 14.15, -4.002], [-2.001, 8.49, -4.002], [-6.004, 8.49, -4.002], [2.001, 2.83, -4.002], [-2.001, 2.83, -4.002], [-6.004, 12.735, -2.001], [-2.001, 7.075, -2.001], [-6.004, 7.075, -2.001], [-10.006, 12.735, -2.001], [2.001, 7.075, -2.001], [-8.005, 11.32, -2.001], [-4.002, 5.66, -2.001], [-4.002, 11.32, -2.001], [-12.007, 11.32, -2.001], [0.0, 5.66, -2.001], [-8.005, 9.905, 0.0], [-4.002, 4.245, 0.0], [-4.002, 9.905, 0.0], [-8.005, 15.566, 0.0], [0.0, 4.245, 0.0], [-6.004, 14.15, 0.0], [-2.001, 8.49, 0.0], [-6.004, 8.49, 0.0], [2.001, 2.83, 0.0], [-2.001, 2.83, 0.0], [-6.004, 12.735, 2.001], [-2.001, 7.075, 2.001], [-6.004, 7.075, 2.001], [-10.006, 12.735, 2.001], [2.001, 7.075, 2.001], [-8.005, 11.32, 2.001], [-4.002, 5.66, 2.001], [-4.002, 11.32, 2.001], [-12.007, 11.32, 2.001], [0.0, 5.66, 2.001], [-8.005, 9.905, 4.002], [-4.002, 4.245, 4.002], [-4.002, 9.905, 4.002], [-8.005, 15.566, 4.002], [0.0, 4.245, 4.002], [-6.004, 14.15, 4.002], [-2.001, 8.49, 4.002], [-6.004, 8.49, 4.002], [-10.006, 14.15, 4.002], [-2.001, 2.83, 4.002], [-6.004, 12.735, 6.004], [-2.001, 7.075, 6.004], [-6.004, 7.075, 6.004], [-10.006, 12.735, 6.004], [2.001, 7.075, 6.004], [-8.005, 11.32, 6.004], [-4.002, 5.66, 6.004], [-4.002, 11.32, 6.004], [-12.007, 11.32, 6.004], [0.0, 5.66, 6.004], [-8.009, 9.897, 7.976], [-8.018, 15.577, 8.003], [-3.994, 9.9, 8.011], [-3.992, 4.257, 8.009], [-0.007, 4.264, 8.022], [-6.021, 14.167, 7.976], [-10.03, 14.169, 7.995], [-5.998, 8.485, 8.004], [-2.001, 2.835, 8.01], [-1.975, 8.482, 8.026], [-8.039, 11.347, 9.928], [-8.039, 17.023, 9.986], [-4.002, 11.332, 9.996], [-6.021, 12.726, 9.954], [-10.025, 12.75, 9.998], [-5.981, 7.051, 9.989], [-3.96, 5.632, 10.052], [1.986, 7.106, 10.024], [0.016, 5.637, 10.084], [-1.977, 7.089, 10.041], [-8.012, 9.863, 11.864], [-6.05, 14.202, 11.876], [-8.034, 15.575, 11.973], [1.94, 2.891, 11.968], [-5.998, 8.5, 11.924], [-1.905, 8.631, 11.947], [-2.008, 2.993, 11.946], [-4.002, 9.917, 12.023], [-3.97, 4.398, 12.123], [0.015, 4.319, 12.138], [-6.099, 12.728, 13.821], [-4.092, 11.43, 13.912], [-7.982, 11.185, 13.858], [-9.926, 12.623, 13.937], [-7.972, 17.023, 13.906], [2.111, 7.154, 13.981], [-6.244, 7.295, 14.053], [-1.879, 7.524, 14.179], [-7.61, 9.381, 15.778], [0.126, 5.949, 16.065], [-7.968, 16.016, 16.226], [-4.035, 7.139, 16.123], [-1.471, 9.526, 16.412], [-5.986, 13.601, 16.409], [-1.135, 2.723, 16.493], [1.476, 3.496, 16.602], [-2.919, 4.728, 16.737], [-4.347, 10.983, 16.513], [-8.677, 12.784, 16.79], [-5.649, 8.799, 17.677], [-9.761, 10.424, 17.858], [2.42, 6.121, 18.015], [-1.522, 7.223, 17.986], [-6.234, 13.595, 19.184], [-6.3, 6.422, 18.987], [1.723, 3.686, 19.394], [-2.328, 4.986, 19.453], [-8.798, 12.46, 19.695], [-4.885, 11.046, 19.355], [-0.826, 2.565, 19.817], [-0.952, 9.625, 19.523], [-7.475, 9.979, 19.636], [-3.521, 8.568, 19.748], [-11.436, 11.478, 19.913], [0.556, 7.232, 19.913], [-8.089, 14.724, 21.19], [-4.078, 13.243, 20.974], [-0.253, 4.835, 21.345], [-4.27, 6.234, 21.131], [-8.829, 12.355, 22.564], [-4.944, 10.898, 22.28], [-0.859, 2.42, 22.695], [-0.988, 9.517, 22.449], [-11.398, 11.249, 22.829], [-7.525, 9.862, 22.583], [0.556, 7.067, 22.795], [-3.572, 8.483, 22.722], [-5.997, 14.373, 23.084], [-6.122, 7.372, 22.97], [1.993, 4.588, 23.044], [-2.106, 6.137, 23.121], [1.317, 2.16, 24.442], [-6.629, 11.96, 24.377], [-2.904, 3.713, 24.296], [-2.907, 10.678, 24.319], [-11.394, 10.981, 25.713], [-7.52, 9.599, 25.579], [0.437, 7.006, 25.724], [-3.598, 8.378, 25.793], [1.883, 4.571, 25.843], [-6.026, 14.188, 26.175], [-2.108, 5.915, 26.001], [-6.137, 7.204, 25.887]]}}, {"contact_face": "(0001)", "contact_strains_percent": [6.1, 4.0], "area_angstrom2": 90.6, "formula": "Au25Be51Sn31Te55", "electron_barrier_eV": 1.79, "hole_barrier_eV": 0.62, "interface_energy_J_per_m2": 0.58, "rough_electron_barriers_at_the_semiconductors_upper_and_lower_faces_from_the_field_in_its_middle_eV": [2.04, 1.53], "k_mesh": [4, 2, 1], "largest_force_eV_per_angstrom": 0.082, "relaxation_settled": true, "thickest_mixed_layer_angstrom": 0.2, "contact_atoms": 56, "contact_atoms_over_3.6_angstrom_from_the_semiconductors": 42, "structure_from_the_learned_potential": {"lattice_angstrom": [[-8.005, 0.0, 0.0], [-4.002, -11.32, 0.0], [0.292, 1.211, 42.762]], "species": ["Sn", "Sn", "Sn", "Sn", "Sn", "Au", "Au", "Au", "Au", "Sn", "Sn", "Au", "Sn", "Sn", "Te", "Sn", "Te", "Be", "Be", "Te", "Te", "Be", "Be", "Te", "Te", "Te", "Te", "Te", "Te", "Be", "Be", "Be", "Be", "Be", "Be", "Be", "Be", "Te", "Te", "Te", "Te", "Te", "Te", "Te", "Te", "Be", "Be", "Be", "Be", "Te", "Te", "Te", "Te", "Be", "Be", "Be", "Be", "Te", "Te", "Te", "Te", "Be", "Be", "Be", "Be", "Te", "Te", "Te", "Te", "Be", "Be", "Be", "Be", "Te", "Te", "Te", "Te", "Be", "Be", "Be", "Be", "Te", "Te", "Te", "Te", "Be", "Be", "Be", "Be", "Te", "Te", "Te", "Te", "Be", "Be", "Be", "Be", "Te", "Te", "Te", "Te", "Be", "Be", "Be", "Be", "Te", "Be", "Be", "Be", "Te", "Te", "Be", "Te", "Be", "Te", "Be", "Be", "Te", "Te", "Te", "Sn", "Te", "Sn", "Sn", "Sn", "Sn", "Sn", "Au", "Au", "Au", "Au", "Au", "Sn", "Sn", "Sn", "Sn", "Sn", "Au", "Au", "Au", "Au", "Au", "Sn", "Sn", "Sn", "Sn", "Sn", "Au", "Au", "Au", "Au", "Au", "Sn", "Sn", "Sn", "Sn", "Sn", "Au", "Au", "Au", "Au", "Au"], "cartesian_positions_angstrom": [[-7.418, -7.381, -17.671], [-3.548, -4.828, -17.722], [-11.289, -9.56, -17.572], [-3.496, -0.359, -17.5], [-7.252, -2.772, -17.499], [-2.891, -2.594, -15.968], [-9.805, -7.67, -16.022], [-5.998, -5.128, -16.034], [-6.46, -0.429, -15.904], [-4.098, -6.689, -14.838], [-0.879, -0.662, -14.771], [-3.796, -0.21, -14.654], [-5.493, -2.8, -14.692], [-8.136, -6.012, -14.653], [-5.95, -9.276, -14.31], [-9.768, -9.681, -14.244], [-2.249, -4.219, -13.904], [-5.922, -2.662, -12.109], [-5.982, -8.56, -11.989], [-8.034, -1.43, -12.007], [-3.921, -1.3, -11.975], [-10.024, -8.569, -11.96], [-2.021, -2.841, -11.894], [-8.003, -7.15, -11.933], [-4.001, -7.157, -11.903], [-5.991, -4.207, -10.138], [-6.002, -9.927, -9.985], [-10.009, -9.947, -9.976], [-2.0, -4.257, -9.952], [-7.992, -5.62, -10.001], [-4.003, -5.627, -9.988], [-8.021, -0.008, -9.984], [-3.988, 0.012, -9.939], [-5.999, -2.853, -8.036], [-5.997, -8.49, -7.994], [-10.009, -8.484, -7.997], [-1.999, -2.83, -7.972], [-7.994, -7.068, -8.021], [-4.008, -7.065, -8.009], [-7.997, -1.434, -8.007], [-4.003, -1.434, -7.99], [-10.006, -9.905, -6.004], [-6.004, -9.905, -6.004], [-6.004, -4.245, -6.004], [-2.001, -4.245, -6.004], [-8.005, -5.66, -6.004], [-4.002, -5.66, -6.004], [-4.002, 0.0, -6.004], [-8.005, 0.0, -6.004], [-8.005, -7.075, -4.002], [-4.002, -7.075, -4.002], [-4.002, -1.415, -4.002], [-8.005, -1.415, -4.002], [-6.004, -2.83, -4.002], [-2.001, -2.83, -4.002], [-6.004, -8.49, -4.002], [-10.006, -8.49, -4.002], [-6.004, -4.245, -2.001], [-2.001, -4.245, -2.001], [-6.004, -9.905, -2.001], [-10.006, -9.905, -2.001], [-4.002, 0.0, -2.001], [-8.005, 0.0, -2.001], [-4.002, -5.66, -2.001], [-8.005, -5.66, -2.001], [-4.002, -1.415, -0.0], [-8.005, -1.415, -0.0], [-4.002, -7.075, -0.0], [-8.005, -7.075, -0.0], [-6.004, -8.49, 0.0], [-10.006, -8.49, 0.0], [-2.001, -2.83, 0.0], [-6.004, -2.83, 0.0], [-6.004, -9.905, 2.001], [-10.006, -9.905, 2.001], [-2.001, -4.245, 2.001], [-6.004, -4.245, 2.001], [-4.002, -5.66, 2.001], [-8.005, -5.66, 2.001], [0.0, 0.0, 2.001], [-4.002, 0.0, 2.001], [-4.002, -7.075, 4.002], [-8.005, -7.075, 4.002], [-8.005, -1.415, 4.002], [-4.002, -1.415, 4.002], [-2.001, -2.83, 4.002], [-6.004, -2.83, 4.002], [-10.006, -8.49, 4.002], [-6.004, -8.49, 4.002], [-2.001, -4.245, 6.004], [-6.004, -4.245, 6.004], [-10.006, -9.905, 6.004], [-6.004, -9.905, 6.004], [0.0, 0.0, 6.004], [-4.002, 0.0, 6.004], [-8.005, -5.66, 6.004], [-4.002, -5.66, 6.004], [-3.978, -7.091, 8.001], [-4.006, -1.399, 8.013], [-8.023, -7.081, 8.028], [-8.014, -1.394, 8.032], [-6.018, -2.801, 7.955], [-6.004, -8.468, 7.988], [-2.003, -2.82, 8.006], [-10.005, -8.556, 8.06], [-6.013, -4.301, 9.88], [-8.057, -11.163, 9.938], [-3.98, -5.66, 9.972], [-7.945, 0.089, 10.016], [-1.994, -4.254, 10.013], [-5.99, -9.845, 9.998], [-8.024, -5.715, 10.098], [-10.027, -9.804, 10.138], [-5.946, -2.847, 11.761], [-3.976, -1.389, 11.876], [-6.164, -8.307, 11.909], [-1.972, -2.843, 11.989], [-7.934, -1.511, 12.001], [-8.229, -7.114, 12.12], [-4.264, -6.762, 12.165], [-5.28, -4.301, 13.619], [-5.725, -9.753, 13.814], [-2.482, -3.823, 14.276], [-3.874, -0.153, 14.553], [-3.022, -8.015, 14.699], [-7.364, -6.088, 14.738], [-7.591, -1.166, 14.943], [-10.035, -10.36, 15.781], [-9.82, -5.829, 15.915], [-2.089, -1.71, 15.959], [-5.742, -8.037, 15.879], [-6.311, -3.33, 15.968], [-8.385, -8.486, 17.201], [-4.29, -6.239, 17.356], [-8.576, -3.878, 17.546], [-4.449, -1.799, 17.521], [-4.452, -10.696, 17.521], [-5.856, -8.534, 18.635], [-9.685, -6.476, 18.623], [-5.701, -4.212, 18.523], [-1.798, -1.641, 18.756], [-9.726, -10.876, 18.565], [-7.215, -6.152, 19.991], [-3.29, -3.739, 20.118], [-7.316, -1.452, 20.108], [-7.293, -10.592, 20.044], [-3.33, -8.326, 20.02], [-5.997, -8.291, 21.436], [-9.994, -5.959, 21.295], [-6.04, -3.701, 21.2], [-2.034, -1.389, 21.509], [-10.068, -10.47, 21.299], [-4.562, -6.091, 22.638], [-8.542, -3.751, 22.64], [-4.619, -1.534, 22.647], [-4.525, -10.528, 22.749], [-8.62, -8.254, 22.604], [-5.63, -8.362, 24.292], [-9.832, -5.908, 24.041], [-5.877, -3.875, 23.932], [-1.536, -1.484, 24.224], [-9.673, -10.604, 24.034]]}, "structure_relaxed_in_r2scan": {"lattice_angstrom": [[-8.005, 0.0, 0.0], [-4.002, -11.32, 0.0], [0.253, 1.273, 42.793]], "species": ["Sn", "Sn", "Sn", "Sn", "Sn", "Au", "Au", "Au", "Au", "Sn", "Sn", "Au", "Sn", "Sn", "Te", "Sn", "Te", "Be", "Be", "Te", "Te", "Be", "Be", "Te", "Te", "Te", "Te", "Te", "Te", "Be", "Be", "Be", "Be", "Be", "Be", "Be", "Be", "Te", "Te", "Te", "Te", "Te", "Te", "Te", "Te", "Be", "Be", "Be", "Be", "Te", "Te", "Te", "Te", "Be", "Be", "Be", "Be", "Te", "Te", "Te", "Te", "Be", "Be", "Be", "Be", "Te", "Te", "Te", "Te", "Be", "Be", "Be", "Be", "Te", "Te", "Te", "Te", "Be", "Be", "Be", "Be", "Te", "Te", "Te", "Te", "Be", "Be", "Be", "Be", "Te", "Te", "Te", "Te", "Be", "Be", "Be", "Be", "Te", "Te", "Te", "Te", "Be", "Be", "Be", "Be", "Te", "Be", "Be", "Be", "Te", "Te", "Be", "Te", "Be", "Te", "Be", "Be", "Te", "Te", "Te", "Sn", "Te", "Sn", "Sn", "Sn", "Sn", "Sn", "Au", "Au", "Au", "Au", "Au", "Sn", "Sn", "Sn", "Sn", "Sn", "Au", "Au", "Au", "Au", "Au", "Sn", "Sn", "Sn", "Sn", "Sn", "Au", "Au", "Au", "Au", "Au", "Sn", "Sn", "Sn", "Sn", "Sn", "Au", "Au", "Au", "Au", "Au"], "cartesian_positions_angstrom": [[-7.417, -7.354, -17.683], [-3.53, -4.847, -17.661], [-11.332, -9.577, -17.594], [-3.526, -0.368, -17.5], [-7.282, -2.781, -17.455], [-2.873, -2.594, -15.966], [-9.832, -7.708, -16.071], [-6.021, -5.187, -16.086], [-6.482, -0.411, -15.908], [-4.192, -6.852, -14.9], [-0.903, -0.618, -14.754], [-3.888, -0.287, -14.663], [-5.51, -2.872, -14.723], [-8.162, -6.059, -14.664], [-6.014, -9.256, -14.29], [-9.739, -9.651, -14.227], [-2.234, -4.218, -13.895], [-5.903, -2.646, -12.122], [-5.979, -8.528, -11.966], [-8.004, -1.4, -12.002], [-3.903, -1.301, -11.964], [-10.012, -8.547, -11.948], [-1.988, -2.826, -11.912], [-7.999, -7.13, -11.912], [-3.987, -7.138, -11.922], [-5.981, -4.203, -10.143], [-5.991, -9.918, -9.977], [-9.999, -9.931, -9.971], [-1.996, -4.243, -9.961], [-7.986, -5.609, -9.996], [-3.995, -5.628, -9.996], [-8.005, 0.003, -9.981], [-3.98, 0.022, -9.943], [-5.997, -2.849, -8.042], [-5.992, -8.484, -7.996], [-10.002, -8.478, -7.998], [-1.997, -2.828, -7.98], [-7.989, -7.063, -8.013], [-4.003, -7.062, -8.007], [-7.996, -1.429, -8.004], [-4.002, -1.429, -7.99], [-10.006, -9.905, -6.004], [-6.004, -9.905, -6.004], [-6.004, -4.245, -6.004], [-2.001, -4.245, -6.004], [-8.005, -5.66, -6.004], [-4.002, -5.66, -6.004], [-4.002, 0.0, -6.004], [-8.005, 0.0, -6.004], [-8.005, -7.075, -4.002], [-4.002, -7.075, -4.002], [-4.002, -1.415, -4.002], [-8.005, -1.415, -4.002], [-6.004, -2.83, -4.002], [-2.001, -2.83, -4.002], [-6.004, -8.49, -4.002], [-10.006, -8.49, -4.002], [-6.004, -4.245, -2.001], [-2.001, -4.245, -2.001], [-6.004, -9.905, -2.001], [-10.006, -9.905, -2.001], [-4.002, 0.0, -2.001], [-8.005, 0.0, -2.001], [-4.002, -5.66, -2.001], [-8.005, -5.66, -2.001], [-4.002, -1.415, 0.0], [-8.005, -1.415, 0.0], [-4.002, -7.075, 0.0], [-8.005, -7.075, 0.0], [-6.004, -8.49, 0.0], [-10.006, -8.49, 0.0], [-2.001, -2.83, 0.0], [-6.004, -2.83, 0.0], [-6.004, -9.905, 2.001], [-10.006, -9.905, 2.001], [-2.001, -4.245, 2.001], [-6.004, -4.245, 2.001], [-4.002, -5.66, 2.001], [-8.005, -5.66, 2.001], [0.0, 0.0, 2.001], [-4.002, 0.0, 2.001], [-4.002, -7.075, 4.002], [-8.005, -7.075, 4.002], [-8.005, -1.415, 4.002], [-4.002, -1.415, 4.002], [-2.001, -2.83, 4.002], [-6.004, -2.83, 4.002], [-10.006, -8.49, 4.002], [-6.004, -8.49, 4.002], [-2.001, -4.245, 6.004], [-6.004, -4.245, 6.004], [-10.006, -9.905, 6.004], [-6.004, -9.905, 6.004], [0.0, 0.0, 6.004], [-4.002, 0.0, 6.004], [-8.005, -5.66, 6.004], [-4.002, -5.66, 6.004], [-3.98, -7.086, 8.002], [-4.003, -1.395, 8.009], [-8.018, -7.08, 8.029], [-8.016, -1.392, 8.029], [-6.016, -2.794, 7.952], [-6.0, -8.464, 7.989], [-2.002, -2.815, 8.006], [-10.002, -8.544, 8.057], [-6.012, -4.276, 9.867], [-8.046, -11.164, 9.932], [-3.991, -5.638, 9.962], [-7.945, 0.102, 10.003], [-1.991, -4.255, 10.006], [-5.989, -9.835, 9.997], [-8.014, -5.699, 10.089], [-10.02, -9.806, 10.121], [-5.93, -2.856, 11.771], [-3.949, -1.391, 11.867], [-6.156, -8.311, 11.919], [-1.944, -2.844, 11.967], [-7.918, -1.514, 11.996], [-8.216, -7.107, 12.116], [-4.25, -6.761, 12.158], [-5.254, -4.342, 13.585], [-5.728, -9.784, 13.803], [-2.468, -3.831, 14.283], [-3.897, -0.175, 14.539], [-3.058, -8.033, 14.71], [-7.364, -6.07, 14.729], [-7.572, -1.228, 14.934], [-10.024, -10.376, 15.798], [-9.817, -5.85, 15.936], [-2.094, -1.691, 15.996], [-5.736, -8.047, 15.871], [-6.323, -3.421, 15.976], [-8.345, -8.497, 17.168], [-4.266, -6.25, 17.328], [-8.586, -3.873, 17.54], [-4.463, -1.806, 17.528], [-4.509, -10.709, 17.404], [-5.899, -8.579, 18.626], [-9.711, -6.515, 18.633], [-5.649, -4.229, 18.528], [-1.817, -1.629, 18.786], [-9.823, -10.891, 18.548], [-7.228, -6.192, 19.975], [-3.258, -3.812, 20.144], [-7.323, -1.478, 20.123], [-7.35, -10.615, 20.084], [-3.367, -8.366, 19.988], [-5.932, -8.316, 21.422], [-9.954, -6.056, 21.321], [-5.994, -3.728, 21.183], [-1.986, -1.413, 21.53], [-10.052, -10.488, 21.299], [-4.54, -6.049, 22.608], [-8.526, -3.746, 22.594], [-4.584, -1.515, 22.648], [-4.509, -10.51, 22.758], [-8.569, -8.276, 22.558], [-5.726, -8.296, 24.284], [-9.837, -5.803, 24.06], [-5.893, -3.783, 23.927], [-1.591, -1.419, 24.255], [-9.73, -10.585, 24.05]]}}, {"contact_face": "(10-11)", "contact_strains_percent": [6.1, -3.3], "area_angstrom2": 90.6, "formula": "Au28Be51Sn30Te52", "electron_barrier_eV": 1.87, "hole_barrier_eV": 0.54, "interface_energy_J_per_m2": 0.78, "rough_electron_barriers_at_the_semiconductors_upper_and_lower_faces_from_the_field_in_its_middle_eV": [1.72, 2.03], "k_mesh": [4, 2, 1], "largest_force_eV_per_angstrom": 0.114, "relaxation_settled": true, "thickest_mixed_layer_angstrom": 0.0, "contact_atoms": 58, "contact_atoms_over_3.6_angstrom_from_the_semiconductors": 39, "structure_from_the_learned_potential": {"lattice_angstrom": [[4.002, 5.66, 0.0], [-12.007, 5.66, 0.0], [0.629, -3.336, 41.5]], "species": ["Au", "Au", "Au", "Sn", "Sn", "Sn", "Au", "Au", "Sn", "Sn", "Sn", "Au", "Sn", "Au", "Sn", "Au", "Sn", "Au", "Be", "Te", "Te", "Te", "Be", "Be", "Te", "Te", "Te", "Te", "Te", "Be", "Be", "Be", "Be", "Be", "Be", "Be", "Be", "Te", "Te", "Te", "Te", "Te", "Te", "Te", "Te", "Be", "Be", "Be", "Be", "Te", "Te", "Te", "Te", "Be", "Be", "Be", "Be", "Te", "Te", "Te", "Te", "Be", "Be", "Be", "Be", "Te", "Te", "Te", "Te", "Be", "Be", "Be", "Be", "Te", "Te", "Te", "Te", "Be", "Be", "Be", "Be", "Te", "Te", "Te", "Te", "Be", "Be", "Be", "Be", "Te", "Te", "Te", "Te", "Be", "Be", "Be", "Be", "Te", "Te", "Te", "Te", "Be", "Be", "Be", "Be", "Be", "Be", "Be", "Be", "Te", "Te", "Te", "Te", "Te", "Te", "Be", "Te", "Te", "Be", "Be", "Be", "Au", "Au", "Sn", "Au", "Sn", "Sn", "Sn", "Sn", "Au", "Sn", "Au", "Au", "Au", "Sn", "Sn", "Sn", "Au", "Au", "Au", "Sn", "Sn", "Sn", "Au", "Au", "Au", "Sn", "Sn", "Sn", "Au", "Au", "Au", "Sn", "Sn", "Sn", "Au", "Au", "Au", "Sn", "Sn", "Sn"], "cartesian_positions_angstrom": [[1.843, 4.895, -17.835], [-4.828, 2.926, -17.647], [-7.323, 6.982, -17.568], [-10.303, 7.62, -17.516], [-7.521, 4.01, -17.348], [-0.94, 5.702, -17.327], [-0.299, 0.548, -16.079], [-2.867, 4.247, -15.954], [1.487, 4.71, -15.093], [-7.767, 7.026, -14.87], [-5.094, 3.153, -14.71], [-7.669, 4.267, -14.669], [-6.488, 10.536, -14.429], [-10.4, 7.714, -14.385], [-1.77, 2.14, -14.318], [-5.361, 7.702, -14.012], [-3.174, 6.097, -13.966], [-0.41, 6.333, -13.913], [1.93, 2.884, -12.226], [-7.944, 4.145, -11.929], [-8.004, 9.875, -11.954], [-3.986, 4.222, -11.928], [-1.941, 2.962, -11.893], [-5.963, 8.538, -11.847], [-0.002, 4.397, -11.898], [-10.017, 7.127, -10.132], [-1.991, 7.135, -10.068], [-1.975, 1.433, -10.001], [-5.997, 7.022, -9.992], [-8.041, 5.7, -10.035], [-7.985, 11.358, -9.995], [-3.921, 5.697, -9.92], [-0.044, 5.757, -9.875], [-2.013, 8.452, -8.047], [-10.004, 8.487, -8.041], [-6.001, 8.49, -8.009], [-1.989, 2.849, -7.99], [-8.019, 4.258, -8.025], [-7.998, 9.91, -8.015], [-4.002, 4.225, -7.978], [0.018, 4.242, -7.971], [-6.004, 7.075, -6.004], [-2.001, 7.075, -6.004], [-10.006, 7.075, -6.004], [-2.001, 1.415, -6.004], [-8.005, 5.66, -6.004], [-4.002, 5.66, -6.004], [-0.0, 0.0, -6.004], [-0.0, 5.66, -6.004], [-8.005, 4.245, -4.002], [-4.002, 4.245, -4.002], [-8.005, 9.905, -4.002], [-0.0, 4.245, -4.002], [-6.004, 8.49, -4.002], [-6.004, 2.83, -4.002], [2.001, 2.83, -4.002], [-2.001, 2.83, -4.002], [-6.004, 7.075, -2.001], [-2.001, 7.075, -2.001], [-10.006, 7.075, -2.001], [-2.001, 1.415, -2.001], [-8.005, 5.66, -2.001], [-4.002, 5.66, -2.001], [0.0, 0.0, -2.001], [0.0, 5.66, -2.001], [-8.005, 4.245, -0.0], [-4.002, 4.245, -0.0], [-8.005, 9.905, -0.0], [-0.0, 4.245, -0.0], [-6.004, 8.49, 0.0], [-6.004, 2.83, 0.0], [2.001, 2.83, 0.0], [-2.001, 2.83, 0.0], [-6.004, 7.075, 2.001], [-2.001, 7.075, 2.001], [-10.006, 7.075, 2.001], [-2.001, 1.415, 2.001], [-8.005, 5.66, 2.001], [-4.002, 5.66, 2.001], [-0.0, 0.0, 2.001], [-0.0, 5.66, 2.001], [-8.005, 4.245, 4.002], [-4.002, 4.245, 4.002], [-8.005, 9.905, 4.002], [-0.0, 4.245, 4.002], [-6.004, 8.49, 4.002], [-6.004, 2.83, 4.002], [2.001, 2.83, 4.002], [-2.001, 2.83, 4.002], [-6.004, 7.075, 6.004], [-2.001, 7.075, 6.004], [-10.006, 7.075, 6.004], [-2.001, 1.415, 6.004], [-8.005, 5.66, 6.004], [-4.002, 5.66, 6.004], [-0.0, 0.0, 6.004], [-0.0, 5.66, 6.004], [-8.02, 9.887, 7.998], [-3.99, 4.257, 7.993], [-0.008, 4.219, 8.002], [-8.002, 4.262, 8.003], [-1.992, 8.514, 7.984], [-2.007, 2.815, 8.004], [-6.004, 8.504, 8.004], [-10.02, 8.457, 8.047], [-3.981, 5.752, 9.923], [-0.02, 5.617, 9.992], [-8.007, 5.709, 9.978], [-8.028, 11.288, 9.991], [-1.964, 7.099, 9.987], [-2.021, 1.368, 10.007], [-5.99, 7.111, 10.038], [-10.046, 7.046, 10.1], [-3.955, 4.337, 11.881], [-8.047, 9.81, 11.937], [-5.937, 2.961, 11.863], [-7.924, 4.297, 11.957], [-0.07, 4.234, 12.034], [-2.094, 2.773, 12.008], [-5.957, 8.571, 12.024], [-10.098, 8.372, 12.214], [1.211, 6.899, 13.605], [-5.432, 7.85, 14.156], [-1.459, 7.776, 14.18], [-10.112, 7.288, 14.351], [-7.5, 5.998, 14.515], [-3.816, 5.655, 14.587], [2.463, 4.313, 14.748], [-6.553, 10.235, 14.913], [-1.101, 5.1, 14.813], [-0.736, 2.34, 14.947], [-5.746, 4.174, 15.941], [1.017, 6.108, 16.415], [-8.246, 8.066, 16.488], [-3.61, 8.507, 17.457], [-10.302, 6.688, 17.649], [-1.084, 4.751, 17.595], [-6.257, 9.474, 17.717], [-1.063, 1.898, 17.736], [-3.812, 5.566, 17.694], [-6.438, 6.431, 17.886], [2.948, 4.702, 18.073], [-3.929, 2.746, 17.82], [0.735, 3.251, 19.336], [-1.944, 7.005, 19.258], [-8.43, 5.02, 19.353], [-6.502, 9.332, 20.712], [-1.284, 1.79, 20.691], [-3.886, 5.532, 20.665], [2.656, 4.515, 20.844], [-3.978, 2.634, 20.781], [-6.572, 6.501, 20.769], [-9.363, 7.291, 20.883], [-0.154, 5.433, 20.997], [-6.69, 3.523, 21.022], [-2.216, 3.995, 22.464], [-4.672, 7.718, 22.464], [-11.51, 5.905, 22.305], [2.528, 4.453, 23.753], [-4.132, 2.468, 23.808], [-6.811, 6.381, 23.693]]}, "structure_relaxed_in_r2scan": {"lattice_angstrom": [[4.002, 5.66, 0.0], [-12.007, 5.66, 0.0], [0.717, -3.362, 41.478]], "species": ["Au", "Au", "Au", "Sn", "Sn", "Sn", "Au", "Au", "Sn", "Sn", "Sn", "Au", "Sn", "Au", "Sn", "Au", "Sn", "Au", "Be", "Te", "Te", "Te", "Be", "Be", "Te", "Te", "Te", "Te", "Te", "Be", "Be", "Be", "Be", "Be", "Be", "Be", "Be", "Te", "Te", "Te", "Te", "Te", "Te", "Te", "Te", "Be", "Be", "Be", "Be", "Te", "Te", "Te", "Te", "Be", "Be", "Be", "Be", "Te", "Te", "Te", "Te", "Be", "Be", "Be", "Be", "Te", "Te", "Te", "Te", "Be", "Be", "Be", "Be", "Te", "Te", "Te", "Te", "Be", "Be", "Be", "Be", "Te", "Te", "Te", "Te", "Be", "Be", "Be", "Be", "Te", "Te", "Te", "Te", "Be", "Be", "Be", "Be", "Te", "Te", "Te", "Te", "Be", "Be", "Be", "Be", "Be", "Be", "Be", "Be", "Te", "Te", "Te", "Te", "Te", "Te", "Be", "Te", "Te", "Be", "Be", "Be", "Au", "Au", "Sn", "Au", "Sn", "Sn", "Sn", "Sn", "Au", "Sn", "Au", "Au", "Au", "Sn", "Sn", "Sn", "Au", "Au", "Au", "Sn", "Sn", "Sn", "Au", "Au", "Au", "Sn", "Sn", "Sn", "Au", "Au", "Au", "Sn", "Sn", "Sn", "Au", "Au", "Au", "Sn", "Sn", "Sn"], "cartesian_positions_angstrom": [[1.819, 4.895, -17.831], [-4.868, 2.985, -17.645], [-7.408, 6.956, -17.507], [-10.331, 7.616, -17.562], [-7.571, 3.965, -17.329], [-0.936, 5.718, -17.3], [-0.284, 0.565, -16.074], [-2.864, 4.212, -15.948], [1.53, 4.697, -15.092], [-7.799, 6.968, -14.769], [-5.112, 3.126, -14.708], [-7.67, 4.233, -14.632], [-6.496, 10.481, -14.459], [-10.405, 7.707, -14.352], [-1.79, 2.087, -14.29], [-5.374, 7.722, -14.078], [-3.195, 6.09, -13.984], [-0.417, 6.28, -13.947], [1.974, 2.899, -12.19], [-7.902, 4.122, -11.881], [-7.984, 9.904, -11.945], [-3.972, 4.229, -11.93], [-1.931, 2.976, -11.885], [-5.951, 8.55, -11.843], [0.01, 4.382, -11.907], [-10.01, 7.141, -10.103], [-1.991, 7.114, -10.04], [-1.971, 1.442, -10.002], [-5.986, 7.028, -9.987], [-8.039, 5.717, -10.028], [-7.974, 11.378, -9.982], [-3.93, 5.693, -9.909], [-0.028, 5.759, -9.892], [-2.009, 8.455, -8.035], [-10.001, 8.501, -8.029], [-5.996, 8.496, -8.006], [-1.987, 2.851, -7.99], [-8.01, 4.259, -8.028], [-7.992, 9.916, -8.015], [-4.004, 4.224, -7.977], [0.019, 4.252, -7.981], [-6.004, 7.075, -6.004], [-2.001, 7.075, -6.004], [-10.006, 7.075, -6.004], [-2.001, 1.415, -6.004], [-8.005, 5.66, -6.004], [-4.002, 5.66, -6.004], [0.0, 0.0, -6.004], [0.0, 5.66, -6.004], [-8.005, 4.245, -4.002], [-4.002, 4.245, -4.002], [-8.005, 9.905, -4.002], [0.0, 4.245, -4.002], [-6.004, 8.49, -4.002], [-6.004, 2.83, -4.002], [2.001, 2.83, -4.002], [-2.001, 2.83, -4.002], [-6.004, 7.075, -2.001], [-2.001, 7.075, -2.001], [-10.006, 7.075, -2.001], [-2.001, 1.415, -2.001], [-8.005, 5.66, -2.001], [-4.002, 5.66, -2.001], [0.0, 0.0, -2.001], [0.0, 5.66, -2.001], [-8.005, 4.245, 0.0], [-4.002, 4.245, 0.0], [-8.005, 9.905, 0.0], [0.0, 4.245, 0.0], [-6.004, 8.49, 0.0], [-6.004, 2.83, 0.0], [2.001, 2.83, 0.0], [-2.001, 2.83, 0.0], [-6.004, 7.075, 2.001], [-2.001, 7.075, 2.001], [-10.006, 7.075, 2.001], [-2.001, 1.415, 2.001], [-8.005, 5.66, 2.001], [-4.002, 5.66, 2.001], [0.0, 0.0, 2.001], [0.0, 5.66, 2.001], [-8.005, 4.245, 4.002], [-4.002, 4.245, 4.002], [-8.005, 9.905, 4.002], [0.0, 4.245, 4.002], [-6.004, 8.49, 4.002], [-6.004, 2.83, 4.002], [2.001, 2.83, 4.002], [-2.001, 2.83, 4.002], [-6.004, 7.075, 6.004], [-2.001, 7.075, 6.004], [-10.006, 7.075, 6.004], [-2.001, 1.415, 6.004], [-8.005, 5.66, 6.004], [-4.002, 5.66, 6.004], [0.0, 0.0, 6.004], [0.0, 5.66, 6.004], [-8.02, 9.891, 7.996], [-3.992, 4.266, 7.992], [-0.012, 4.227, 8.014], [-8.002, 4.264, 7.999], [-1.99, 8.516, 7.984], [-2.014, 2.817, 8.008], [-6.004, 8.508, 8.003], [-10.023, 8.467, 8.039], [-3.981, 5.764, 9.923], [-0.026, 5.638, 10.004], [-8.008, 5.722, 9.961], [-8.035, 11.303, 9.978], [-1.966, 7.116, 9.989], [-2.031, 1.372, 10.002], [-5.99, 7.116, 10.032], [-10.051, 7.049, 10.073], [-3.952, 4.346, 11.866], [-8.056, 9.827, 11.925], [-5.961, 3.005, 11.846], [-7.944, 4.328, 11.942], [-0.08, 4.202, 12.022], [-2.12, 2.736, 12.042], [-5.963, 8.589, 12.012], [-10.079, 8.384, 12.176], [1.21, 6.917, 13.711], [-5.384, 7.835, 14.131], [-1.48, 7.793, 14.145], [-10.074, 7.285, 14.329], [-7.474, 6.01, 14.532], [-3.75, 5.65, 14.568], [2.462, 4.364, 14.693], [-6.542, 10.194, 14.966], [-0.994, 5.093, 14.711], [-0.689, 2.336, 14.944], [-5.718, 4.18, 15.94], [1.029, 6.026, 16.485], [-8.336, 8.115, 16.491], [-3.603, 8.547, 17.48], [-10.32, 6.654, 17.658], [-1.15, 4.737, 17.524], [-6.264, 9.428, 17.721], [-1.09, 1.898, 17.736], [-3.841, 5.581, 17.686], [-6.476, 6.438, 17.863], [2.953, 4.703, 18.126], [-3.942, 2.702, 17.774], [0.708, 3.279, 19.296], [-1.926, 6.993, 19.25], [-8.404, 4.991, 19.338], [-6.504, 9.327, 20.715], [-1.304, 1.783, 20.685], [-3.919, 5.504, 20.605], [2.645, 4.472, 20.886], [-3.982, 2.636, 20.818], [-6.602, 6.507, 20.797], [-9.399, 7.254, 20.826], [-0.13, 5.43, 20.996], [-6.682, 3.502, 21.018], [-2.167, 3.965, 22.478], [-4.616, 7.654, 22.439], [-11.493, 5.922, 22.284], [2.579, 4.435, 23.749], [-4.097, 2.499, 23.876], [-6.769, 6.342, 23.71]]}}], "notes_on_the_results": {"notes": ["in cell 2 the two interfaces together are rich in the semiconductor's anions, as the search could choose among a face's endings and add atoms; a real contact with fewer to draw on could have another barrier", "the search could add or remove atoms at the chemical potentials given, as if from a reservoir, and the interface energy includes what that gained; had the two crystals been their only source, with pure elements left over, the same cells would give 0.90 J/m², or less if those elements reacted in turn"]}, "run_times": ["structure search with the learned potential PET-MAD, 3 runs (151 to 213 atoms): 707 to 874 s each on 16 vCPUs (AMD EPYC).", "r²SCAN relaxation in our DFT code (213 atoms): 229 s on 60 vCPUs (AMD EPYC).", "r²SCAN single point in our DFT code (213 atoms): 1,022 s on 60 vCPUs (Intel Xeon).", "structure search with the learned potential PET-MAD, 2 runs (161 to 162 atoms): 627 to 1,140 s each on 16 vCPUs (AMD EPYC).", "r²SCAN relaxation of a contact's cell in our DFT code, 2 runs (161 to 162 atoms): 88 to 158 s each on 32 vCPUs (AMD EPYC, Intel Xeon).", "r²SCAN single point of a contact's cell in our DFT code, 2 runs (161 to 162 atoms): 99 to 126 s each on 32 vCPUs (Intel Xeon).", "r²SCAN single point of the bulk semiconductor in our DFT code (2 atoms): 8 s on 16 vCPUs (Intel Xeon).", "r²SCAN single points of the bulk references in our DFT code, 3 runs (2 to 3 atoms): 6 s each on 16 vCPUs (AMD EPYC).", "r²SCAN single points of the bulk references in our DFT code, 3 runs (1 to 4 atoms): 4 to 9 s each on 8 vCPUs (AMD EPYC)."]}